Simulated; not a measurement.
{"formula": "Sc2Te3", "space_group": "Fddd", "property": "surface energy and band edges", "of": {"face": "(0 1 0)", "termination": "Sc2Te3, with Sc2Te3 at 2.92 Å beneath it as cut"}, "method": {"name": "r²SCAN+rVV10 on a slab, with HSE06 for the band edges that are marked so", "program": "dft", "known_error": "In our tests on ten faces, ionisation energies were on average 0.4 eV off in HSE06 and 0.8 in r²SCAN, and up to 1.1 and 1.7 too low (MgO), and seven faces' affinities 0.3 and 0.4 eV off on average, and up to 0.9 and 1.2; the surface energy is untested."}, "notes": ["The cut breaks 7.9 Sc–Te (2.92 Å) bonds per nm², for the two new faces together.", "The slab is bare and stoichiometric. A learned potential (PET-OMat) chose its cut and starting positions, from which r²SCAN+rVV10 relaxed it, with its middle held. A reconstruction may have been missed.", "The remaining notes are on the crystal's structure and ground state.", "With spin–orbit coupling a gap in r²SCAN+rVV10 is usually too narrow, so it needn't be nearer the real one than the gap without."], "caution": "Some of these results are doubtful; see the notes after them.", "structure": {"origin_choice": 2, "cell": {"a": 8.255, "b": 11.661, "c": 24.681}, "sites": [["Sc", "16g", 0.125, 0.125, 0.0428], ["Sc", "16g", 0.125, 0.125, 0.3746], ["Te", "16e", 0.378, 0.125, 0.125], ["Te", "32h", 0.1247, 0.3749, 0.5419]], "relaxed_in": "r²SCAN+rVV10", "starting_structure": "a measured one from the Crystallography Open Database", "slab": {"atoms": 60, "thickness_A": 17.5, "surface_cell": {"a": 8.25, "b": 13.01, "gamma": 108.5}}}, "values": {"surface_energy_J_per_m2": 0.51, "ionisation_energy_eV": 4.92, "electron_affinity_eV": 4.68, "ionisation_energy_hse06_eV": 5.04, "electron_affinity_hse06_eV": 4.44, "gap_at_face_eV": 0.24, "tensile_surface_stress_averaged_over_directions_N_per_m": 0.7, "outer_atoms_move_out_from_slab_middle_A": {"Te": {"least": 0.02, "greatest": 0.41}, "Sc": -0.18}}, "ground_state": {"method": "r²SCAN+rVV10", "program": "dft", "energy_above_hull_meV_per_atom": 0, "magnetic_order": "none"}, "notes_on_the_results": {"notes": ["The values leave out spin–orbit coupling, which takes the crystal's gap from 0.24 to 0.00 eV, and can move both band edges. If it inverts the bands, the real face may have states that cross the gap.", "The remaining notes are on the crystal's structure and ground state.", "In r²SCAN+rVV10, a gap as narrow as this crystal's is often half the real one, or less."]}, "run_times": {"this_property": ["The learned potential PET-OMat, first guess at the structure, which DFT may not use (20 atoms): 9 s on 4 vCPUs (AMD EPYC).", "The learned potential PET-OMat, screening and relaxations of candidate slabs, 3 runs (at most 128 atoms): from 43 s (1 face) to 4.4 min (15 faces) on 16 vCPUs (AMD EPYC), summing to 5.9 min.", "r²SCAN+rVV10 relaxation in a fixed cell, 6 runs (cell with vacuum): from 24 s (20 atoms, 16 k-points, 5 steps) to 3.8 min (120 atoms, 4 k-points, 5 steps) on 16 vCPUs (AMD EPYC), summing to 7.8 min.", "r²SCAN+rVV10 single point, 11 runs: from 10 s (20 atoms, 48 k-points) to 1.8 min (120 atoms, 6 k-points, cell with vacuum) on 16 vCPUs (AMD EPYC), summing to 6.2 min.", "r²SCAN+rVV10 single point (20 atoms, 9 k-points, cell with vacuum): 22 s on 4 vCPUs (AMD EPYC).", "r²SCAN+rVV10 single point with band energies, 3 runs (cell with vacuum): from 59 s (40 atoms, 16 k-points, bands at 20 k-points) to 3.5 min (120 atoms, 6 k-points, bands at 12 k-points) on 16 vCPUs (AMD EPYC), summing to 6.2 min.", "r²SCAN+rVV10 single point with band energies (20 atoms, 32 k-points, bands at 1 k-point): 19 s on 4 vCPUs (AMD EPYC).", "HSE06 single point with band energies, 2 runs (20 atoms, 32 k-points): 54 s (bands at 1 k-point) and 58 s (bands at 4 k-points) on 32 vCPUs (AMD EPYC).", "HSE06 single point, 2 runs (cell with vacuum): 5.7 min (20 atoms, 9 k-points) and 35 min (40 atoms, 4 k-points) on 16 vCPUs (AMD EPYC).", "HSE06 single point, out of memory (80 atoms, 2 k-points, cell with vacuum): 49 s on 16 vCPUs (AMD EPYC).", "Together these used 19 vCPU-hours.", "These runs were for 3 cuts of its faces together."]}}